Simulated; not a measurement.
{"material": "amorphous SiO₂/largely crystalline HfO₂ with an oxide layer of Tl, at 3.6×10¹⁴ cations/cm²", "family": "thinner and thicker dipole layers between amorphous silica and largely crystalline hafnia", "design": {"dopant": "Tl", "codopant": null, "share": 50, "cations": 4}, "added_cations_1e14_per_cm2": {"Tl": 3.63}, "method": "Learned potentials made this structure. NEP89 quenched the two films, and PET-MAD relaxed them, and then, with every mass set to 25 u, melted the middle of the stack at 5000 K, held it at 3200 K for 4.5 ps, cooled it to 1400 K in 9 ps and then to 100 K, and relaxed it. r²SCAN at 500 eV (PAW, Γ point, dipole correction) then relaxed it for up to 12 steps, towards 0.12 eV/Å. Atoms tagged 0 stayed where the potentials put them, and those tagged 2 moved as one body. The undoped stacks' and crystalline oxides' values were calculated beforehand in the DFT code, with the same PAW files. A threshold shift is the vacuum step of a blank, which is the same stack with a layer of HfO₂, less this stack's. The blank's layer has as many cations as this one. What HSE06 adds to the blank is taken from a blank with eight. No cell was tested for whether bonds still join the silica to the hafnia.", "check_against_measurements": "At this dose the method failed its check. With La, Al and Y, mean shifts from the blank were 0.165 V off, where predicting no shift gives 0.166, though the three came out in the measured order. From the stack with no layer, which wasn't the check's zero, they were 0.05 V off. The measured values were interpolated or scaled from other doses, and the other elements and quantities are unchecked at this one. No measured shift was compared for Tl.", "limits": "There is no silicon channel, gate metal or fixed charge, and the layer was put at the interface by hand. The potentials have no explicit long-range electrostatics. PET-MAD's energies favour large dipoles more than r²SCAN's do, so it probably exaggerates differences between layers. The slab's free faces can set its gap. The melt's height is fixed by an assumed volume for each oxide, which the added thickness mostly repeats.", "note": "This is one small glass. Its step scatters from glass to glass by 0.6 to 1.2 V, depending on the layer, so only the mean of many is a prediction. A state's shares are as the DFT code divides it among the atoms, and another division would give other shares.", "zero_of_the_shifts": "The blank only adds HfO₂ to HfO₂, which should shift nothing, yet its vacuum step lies 0.21 ± 0.05 V from that of the stack with no layer, for an unknown cause. So the zero of these shifts is unsure by about that much, and those from the blank were mostly more negative than the measured ones.", "threshold_shift_of_all_cells_V": {"mean": -0.675, "standard_error": 0.078, "cells": 127, "mean_from_the_stack_with_no_layer": -0.463}, "r2SCAN": {"vacuum_step_hafnia_less_silica_eV": -0.31, "slab_gap_eV": 3.493, "highest_filled_state_shares": {"O": 0.95, "Si": 0.0, "Hf": 0.04, "Tl": 0.0}, "lowest_empty_state_shares": {"O": 0.33, "Si": 0.01, "Hf": 0.05, "Tl": 0.61}, "threshold_shift_V": -1.555, "largest_force_left_eV_per_angstrom": 0.099, "dopants": {"Tl": {"effective_coordination_number": 2.51, "oxygen_bond_angstrom": 2.559, "share_of_its_oxygens_on_Si": 0.6, "share_of_its_oxygens_on_Hf": 0.6}}, "Si_O_Si_bridges": 44, "oxygens_on_one_Si": 8, "O_O_bonds": 0}, "structure_from_the_learned_potentials": {"cell_angstrom": [10.5, 10.5, 28.0], "elements": "O Si O O Si Si O O O O O Si O Si O Si O O Si O O O O Si Si O Si O Si O Si O O O Si Si O O Si O O O Si O Si O Si Si Si O O O Si Si O O O Si O O O O O O O Si O O O O O O O O O Hf Hf O O O O O O O O Hf O O O O O O O Hf O O O O O O Hf Hf O O O O Hf O Hf Hf O O O Hf Hf O O O O Hf O O O Hf O Hf O O O Hf Hf Hf O Hf O Hf O Hf Hf Hf Hf O O Hf O Tl O Tl Tl Tl", "tags": "100000110010011000101101101111001010101110010001001100001110001000001010212211122222122112221212211112211111122111121221112122222222221111221111111111", "positions_angstrom": [[8.557, 9.352, 9.679], [5.124, 1.172, 6.291], [5.323, 3.706, 8.629], [8.865, 1.651, 5.994], [7.66, 2.62, 6.513], [10.136, 1.412, 6.964], [6.276, 9.794, 11.539], [4.105, 0.406, 10.396], [8.237, 4.099, 6.26], [4.528, 6.225, 8.635], [10.071, 9.315, 11.71], [8.641, 9.618, 8.121], [7.549, 8.554, 5.269], [5.473, 0.654, 11.207], [5.314, 1.488, 12.572], [0.167, 6.698, 8.655], [8.772, 8.165, 7.419], [3.753, 8.69, 9.096], [3.014, 10.099, 9.516], [9.89, 0.076, 7.842], [0.175, 4.019, 10.227], [5.105, 1.315, 15.194], [0.75, 8.021, 7.859], [9.221, 8.354, 10.759], [0.301, 1.533, 14.175], [2.434, 0.303, 8.155], [6.391, 8.156, 11.379], [7.994, 7.724, 11.589], [1.844, 3.956, 10.654], [3.197, 4.548, 10.008], [5.025, 7.752, 8.679], [9.002, 6.321, 5.45], [6.314, 1.706, 10.29], [10.246, 2.674, 7.992], [0.466, 0.114, 11.342], [6.013, 2.256, 8.826], [0.68, 0.722, 12.826], [3.163, 4.462, 7.231], [0.252, 2.493, 9.57], [1.792, 4.451, 12.183], [3.417, 2.799, 13.91], [3.552, 1.296, 5.91], [1.809, 5.321, 6.929], [0.945, 8.684, 15.122], [9.44, 5.14, 6.479], [1.423, 5.681, 8.482], [2.34, 0.419, 6.545], [0.686, 4.577, 13.421], [8.935, 7.883, 5.81], [7.305, 10.165, 7.396], [1.73, 10.009, 10.525], [0.114, 3.057, 13.699], [4.047, 4.688, 8.623], [1.264, 8.144, 6.31], [5.156, 1.198, 7.929], [0.493, 4.634, 6.209], [6.173, 7.876, 9.783], [4.264, 1.425, 13.802], [10.152, 1.235, 10.419], [9.471, 5.82, 7.956], [0.996, 1.225, 6.139], [10.416, 8.448, 5.406], [9.979, 5.546, 13.111], [2.024, 6.709, 6.063], [6.22, 2.295, 5.801], [6.49, 9.203, 6.348], [7.465, 2.416, 8.117], [5.609, 8.139, 7.203], [10.143, 7.171, 10.105], [2.268, 9.375, 6.022], [1.856, 2.421, 10.002], [5.518, 10.246, 5.613], [4.429, 5.031, 22.681], [6.179, 6.694, 16.445], [6.914, 10.279, 20.913], [8.389, 3.28, 22.3], [5.186, 8.192, 17.428], [4.042, 8.884, 15.939], [6.643, 3.253, 17.093], [1.664, 3.276, 20.914], [4.431, 8.528, 22.678], [6.911, 3.281, 20.918], [9.636, 3.288, 20.713], [4.432, 1.53, 22.678], [1.132, 5.241, 19.095], [5.799, 5.031, 21.208], [4.389, 10.282, 20.721], [3.678, 1.099, 17.934], [6.41, 8.667, 19.023], [1.664, 6.776, 20.917], [1.989, 1.524, 22.728], [9.684, 1.532, 22.666], [6.241, 4.826, 19.098], [0.55, 5.027, 21.2], [9.651, 1.062, 15.198], [7.243, 8.531, 22.729], [1.988, 5.024, 22.73], [6.364, 1.486, 19.082], [9.306, 9.753, 17.552], [0.901, 1.266, 19.048], [10.451, 1.246, 17.265], [0.553, 8.526, 21.197], [4.385, 6.782, 20.722], [1.562, 4.887, 14.788], [1.603, 6.768, 17.14], [9.001, 4.553, 18.154], [5.385, 1.611, 17.148], [0.729, 3.204, 16.823], [2.478, 6.89, 18.912], [0.554, 1.526, 21.196], [7.244, 1.529, 22.728], [3.567, 8.682, 18.644], [6.418, 10.302, 17.056], [7.64, 10.279, 18.672], [2.465, 3.302, 15.588], [1.989, 8.528, 22.728], [1.487, 10.195, 17.107], [6.913, 6.779, 20.918], [1.666, 10.277, 20.911], [0.169, 5.141, 17.372], [4.049, 3.689, 16.688], [5.56, 7.318, 12.393], [9.682, 5.032, 22.674], [7.73, 3.316, 18.87], [9.684, 8.528, 22.669], [8.39, 6.778, 22.301], [4.384, 3.285, 20.723], [9.636, 6.781, 20.712], [7.242, 5.029, 22.731], [3.134, 3.276, 22.307], [8.39, 10.278, 22.298], [5.801, 1.529, 21.206], [9.64, 10.28, 20.712], [3.136, 10.276, 22.304], [8.751, 1.642, 18.221], [5.514, 5.027, 17.29], [1.038, 8.493, 19.059], [0.239, 8.331, 16.995], [3.136, 6.776, 22.307], [5.802, 8.53, 21.206], [2.481, 10.376, 18.897], [4.178, 6.357, 17.961], [9.607, 6.75, 16.65], [2.484, 9.854, 15.27], [3.381, 0.079, 13.631], [8.327, 6.94, 14.546], [1.614, 1.386, 15.207], [3.806, 6.881, 13.813], [8.358, 4.846, 11.442], [7.44, 10.345, 14.588]]}, "structure_after_r2SCAN": {"cell_angstrom": [10.5, 10.5, 28.0], "elements": "O Si O O Si Si O O O O O Si O Si O Si O O Si O O O O Si Si O Si O Si O Si O O O Si Si O O Si O O O Si O Si O Si Si Si O O O Si Si O O O Si O O O O O O O Si O O O O O O O O O Hf Hf O O O O O O O O Hf O O O O O O O Hf O O O O O O Hf Hf O O O O Hf O Hf Hf O O O Hf Hf O O O O Hf O O O Hf O Hf O O O Hf Hf Hf O Hf O Hf O Hf Hf Hf Hf O O Hf O Tl O Tl Tl Tl", "tags": "100000110010011000101101101111001010101110010001001100001110001000001010212211122222122112221212211112211111122111121221112122222222221111221111111111", "positions_angstrom": [[8.562, 9.352, 9.677], [5.124, 1.172, 6.291], [5.323, 3.706, 8.629], [8.865, 1.651, 5.994], [7.66, 2.62, 6.513], [10.136, 1.412, 6.964], [6.299, 9.767, 11.508], [4.117, 0.409, 10.4], [8.237, 4.099, 6.26], [4.528, 6.225, 8.635], [10.07, 9.313, 11.71], [8.641, 9.618, 8.121], [7.549, 8.554, 5.269], [5.511, 0.631, 11.188], [5.432, 1.496, 12.531], [0.167, 6.698, 8.655], [8.772, 8.165, 7.419], [3.753, 8.69, 9.096], [3.03, 10.099, 9.513], [9.89, 0.076, 7.842], [0.231, 3.986, 10.259], [5.432, 1.205, 15.146], [0.75, 8.021, 7.859], [9.211, 8.354, 10.764], [0.498, 1.392, 14.22], [2.434, 0.303, 8.155], [6.385, 8.129, 11.375], [7.991, 7.706, 11.587], [1.896, 3.884, 10.671], [3.205, 4.542, 10.009], [5.025, 7.752, 8.679], [9.002, 6.321, 5.45], [6.352, 1.668, 10.257], [10.246, 2.674, 7.992], [0.511, 0.082, 11.345], [6.013, 2.256, 8.826], [0.837, 0.65, 12.817], [3.163, 4.462, 7.231], [0.285, 2.477, 9.565], [1.905, 4.248, 12.229], [3.626, 2.704, 13.99], [3.552, 1.296, 5.91], [1.809, 5.321, 6.929], [1.242, 8.517, 15.091], [9.44, 5.14, 6.479], [1.423, 5.681, 8.482], [2.34, 0.419, 6.545], [0.844, 4.421, 13.498], [8.935, 7.883, 5.81], [7.305, 10.165, 7.396], [1.744, 9.962, 10.5], [0.241, 2.925, 13.796], [4.047, 4.688, 8.623], [1.264, 8.144, 6.31], [5.156, 1.198, 7.929], [0.493, 4.634, 6.209], [6.18, 7.861, 9.773], [4.485, 1.347, 13.828], [10.202, 1.225, 10.436], [9.471, 5.82, 7.956], [0.996, 1.225, 6.139], [10.416, 8.448, 5.406], [10.157, 5.416, 13.18], [2.024, 6.709, 6.063], [6.22, 2.295, 5.801], [6.49, 9.203, 6.348], [7.465, 2.416, 8.117], [5.609, 8.139, 7.203], [10.139, 7.176, 10.102], [2.268, 9.375, 6.022], [1.903, 2.391, 9.93], [5.518, 10.246, 5.613], [4.677, 4.862, 22.667], [6.428, 6.517, 16.432], [7.161, 10.111, 20.899], [8.636, 3.111, 22.286], [5.424, 8.009, 17.422], [4.305, 8.683, 15.894], [6.902, 3.089, 17.082], [1.912, 3.108, 20.9], [4.679, 8.36, 22.664], [7.158, 3.112, 20.904], [9.884, 3.12, 20.699], [4.68, 1.361, 22.664], [1.362, 5.066, 19.076], [6.046, 4.862, 21.194], [4.637, 10.113, 20.707], [3.898, 0.862, 17.813], [6.644, 8.496, 19.004], [1.912, 6.608, 20.903], [2.237, 1.356, 22.714], [9.931, 1.363, 22.652], [6.48, 4.659, 19.084], [0.798, 4.858, 21.186], [9.873, 0.865, 15.24], [7.491, 8.362, 22.715], [2.236, 4.856, 22.716], [6.574, 1.318, 19.062], [9.554, 9.568, 17.568], [1.164, 1.094, 19.042], [10.666, 1.053, 17.3], [0.801, 8.357, 21.183], [4.633, 6.613, 20.708], [1.731, 4.73, 14.855], [1.848, 6.606, 17.139], [9.231, 4.395, 18.143], [5.627, 1.455, 17.134], [0.939, 3.02, 16.865], [2.719, 6.717, 18.909], [0.802, 1.357, 21.182], [7.492, 1.36, 22.714], [3.809, 8.502, 18.619], [6.676, 10.151, 17.026], [7.872, 10.11, 18.667], [2.668, 3.145, 15.657], [2.237, 8.359, 22.714], [1.721, 10.012, 17.096], [7.16, 6.611, 20.904], [1.914, 10.108, 20.897], [0.394, 4.97, 17.36], [4.289, 3.48, 16.727], [5.506, 7.32, 12.371], [9.93, 4.863, 22.66], [7.968, 3.155, 18.868], [9.932, 8.36, 22.655], [8.637, 6.609, 22.287], [4.632, 3.116, 20.709], [9.884, 6.612, 20.698], [7.49, 4.861, 22.717], [3.382, 3.107, 22.293], [8.638, 10.109, 22.284], [6.049, 1.36, 21.192], [9.887, 10.112, 20.698], [3.384, 10.107, 22.29], [8.978, 1.46, 18.255], [5.752, 4.845, 17.285], [1.292, 8.332, 19.045], [0.501, 8.164, 16.969], [3.384, 6.607, 22.293], [6.05, 8.361, 21.192], [2.722, 10.188, 18.888], [4.419, 6.182, 17.944], [9.858, 6.587, 16.587], [2.744, 9.708, 15.283], [3.622, -0.009, 13.659], [8.525, 6.869, 14.598], [1.836, 1.24, 15.207], [4.28, 6.471, 14.145], [8.469, 4.834, 11.558], [7.603, 10.228, 14.557]]}, "run_times": ["melt and quench of 2 cells with the learned potential PET-MAD, 64 runs (150 atoms): 1,851 to 4,333 s each on 4 vCPUs (AMD EPYC, Intel Xeon).", "r²SCAN relaxation, 127 runs (150 atoms): 107 to 1,980 s each on 16 vCPUs (AMD EPYC, Intel Xeon).", "HSE06 single point, 4 runs (150 atoms): 478 to 861 s each on 16 vCPUs (AMD EPYC, Intel Xeon)."]}